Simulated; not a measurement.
{"formula": "CaFe3O5", "space_group": "Cmcm", "property": "band gap and magnetic moments under pressure", "method": {"name": "r²SCAN+U (U = 2.5 eV on Fe), from cells of slightly less and more volume with the shape and atoms relaxed, at 0 K", "program": "dft", "known_error": "In our tests of r²SCAN on nine mostly stiff crystals without moments, the gap's dE/d ln V was on average 1.0 eV from the measured one and its dE/dP 7 meV per GPa, though a soft crystal's error per GPa can be many times that, and those tests say nothing of a magnet's slopes."}, "notes": ["The remaining notes are on the crystal's structure and ground state.", "In our tests on oxides, the gap in r²SCAN with a U missed measured ones by 0.5 eV on average, and was about as often too wide as too narrow.", "r²SCAN+U can choose the wrong magnetic order, or give one to a crystal that really has none."], "caution": "The crystal's structure or ground state is in some doubt; see the notes after the results.", "structure": {"cell": {"a": 3.032, "b": 10.109, "c": 12.585}, "sites": [["Ca", "4c", 0, 0.4784, 0.25], ["Fe", "4a", 0, 0, 0], ["Fe", "8f", 0, 0.2669, 0.6101], ["O", "4c", 0, 0.8074, 0.25], ["O", "8f", 0, 0.0969, 0.1357], ["O", "8f", 0, 0.3486, 0.0529]], "relaxed_in": "r²SCAN+U (U = 2.5 eV on Fe)", "starting_structure": "a measured one from the Crystallography Open Database"}, "values": {"gap_slope_with_pressure_meV_per_GPa": -13.2, "gap_slope_with_log_volume_eV": 2.24, "least_direct_gap_slope_with_log_volume_eV": 2.24, "log_moment_slope_with_log_volume": 0.09, "hydrostatic_bulk_modulus_GPa": 170}, "ground_state": {"method": "r²SCAN+U", "program": "dft", "energy_above_hull_meV_per_atom": 0, "band_gap_eV": 1.51, "magnetic_order": "antiferromagnetic"}, "notes_on_the_results": {"notes": ["With 2% less and more volume (steps of 0.02 in ln V), and the shape and atoms relaxed, in the same magnetic order, the pressure changes by +3.55 and −3.24 GPa, which is a bulk modulus of 170 GPa. Each 1% of volume changes a by 0.30%, b by 0.39% and c by 0.31%.", "The r²SCAN+U gap changes by −44 meV when squeezed and by +46 meV when stretched, so dE/d ln V is 2.24 eV and dE/dP is −13.2 meV per GPa.", "The gap stays direct, so the least direct gap has nearly the same slope.", "The integral of the spin density's size, which is 1.41 μB per atom, changes by −0.19% when squeezed and by +0.18% when stretched, so d ln m/d ln V is 0.09.", "The remaining notes are on the crystal's structure and ground state.", "The lowest calculated mixture of competing phases rests on the fitted energy of Fe, with which that metal's compounds are usually off by 0.1 eV for each of its atoms, and seldom by over 0.3. Alloys and other metal-rich compounds of Fe are left out in r²SCAN+U, and one of them might lower the mixture.", "In its magnetic order, a distortion shifts atoms by up to 0.01 Å, which is averaged out in the structure that is given."]}, "run_times": {"this_property": ["r²SCAN+U relaxation in a fixed cell, 7 runs (36 atoms, 96 k-points, spin-polarised): from 47 s (4 steps) to 1.7 min (5 steps) on 16 vCPUs (AMD EPYC), summing to 8.1 min.", "r²SCAN+U single point with band energies, 3 runs (36 atoms, 96 k-points, bands at 42 k-points, spin-polarised): 47 to 61 s each on 16 vCPUs (AMD EPYC), summing to 2.6 min.", "Together these used 2.8 vCPU-hours."]}}